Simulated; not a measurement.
{"material": "amorphous Si₇₀N₃₀ at 2.581 g/cm³", "family": "covalent amorphous films", "design": {"base": "Si", "second": "N", "second_percent": 30, "third": null, "third_percent": 0, "fourth": null, "fourth_percent": 0, "packing": 99}, "nominal_atomic_percent": {"N": 30.0, "Si": 70.0}, "method": "One cell of this glass, which learned potentials quenched from the melt and DFT then relaxed. One cell's values scatter about the glass's. Springs hindered gas molecules from forming while it was hot, and where there is Si they also hinder any O from bonding to C or H. The density is an input. So fast a quench leaves far more dangling bonds than a real film has, and the composition may really crystallise or unmix. VASP then calculated the cells in r²SCAN+rVV10 at one k-point, without spin. A cell counts as relaxed if no force is over 0.15 eV/Å. A learned potential proposes how the ions follow a strain or a field, and directions in which it slides are pinned. That can leave one cell's modulus a fifth too high. The moduli are Voigt's averages, an upper bound. Neighbours are counted within 0.4 Å of the sum of their covalent radii but not across four-membered rings, and their means are over the atoms other than hydrogen. The mean bond length averages each kind of bond's median, and leaves out bonds to hydrogen. The formation energy is from the elements' crystals and molecules, whose runs had their own cutoff and k-meshes, with no correction. The electrons' responses are plain r²SCAN's. The spectrum is of independent electrons on a finer mesh, with the empty bands raised by HSE06's shift. The index is at 633 nm, from ε∞ in a finite field, with that spectrum's dispersion. A defect's absorption can pull a cell's index below √ε∞.", "check_against_measurements": {"summary": "Against measurements on deposited films, at their measured densities, this method's mean error, and its root-mean-square error in a change, were: Young's modulus 15% high and 31% (9 cases, and 4 with no value); index 31% high and 76% (10 cases, and 7 with no value); dielectric constant κ 4% low and 23% (13 cases, and 1 with no value). Over amorphous materials of all sorts, they were 1% high and 2% for 50 bond lengths, and 1% high and 13% for 53 coordination numbers. The index did no better than predicting no change. No formation energy or thermal conductivity was compared.", "properties": {"Young's modulus": {"bar": "missed, with an error in a change of 31%, against a bar of 22% and 143% for predicting no change", "least_change_taken_as_resolved": "37%"}, "dielectric constant κ": {"bar": "missed, with an error in a change of 23%, against a bar of 15% and 40% for predicting no change", "least_change_taken_as_resolved": "27%"}, "mean bond length": {"bar": "missed, with an error in a change of 2.7% among films, against a bar of 2% and 22% for predicting no change", "least_change_taken_as_resolved": "4%"}, "mean coordination number": {"bar": "missed, with an error in a change of 13% (15% among films), against a bar of 10% and 69% for predicting no change", "least_change_taken_as_resolved": "17%"}}, "failed": {"refractive index": "an error in a change of 76%, against a bar of 3.5% and 18% for predicting no change"}}, "atoms_in_the_cell": {"N": 30, "Si": 70}, "density_g_per_cm3": 2.581, "youngs_modulus_gpa": 154.857, "mean_coordination": 3.68, "mean_bond_length_angstrom": 2.063, "formation_energy_ev_per_atom": -0.366, "pressure_gpa": -0.006, "bulk_modulus_gpa": 98.315, "shear_modulus_gpa": 62.57, "failures": [], "structure_from_the_learned_potential": {"cubic_cell_side_angstrom": 11.536, "positions_angstrom": {"N": [[5.549, 8.149, 4.299], [4.066, 6.571, 1.202], [5.554, 5.442, 3.163], [0.498, 5.739, 4.025], [10.736, 5.005, 1.408], [1.285, 6.958, 1.638], [9.342, 2.568, 1.039], [9.797, 5.772, 5.783], [7.87, 5.018, 1.443], [3.799, 11.372, 0.686], [6.309, 5.009, 8.333], [3.178, 6.759, 3.754], [8.366, 2.933, 7.988], [7.297, 9.285, 10.379], [7.796, 3.93, 10.496], [1.0, 10.78, 3.712], [8.12, 6.393, 3.812], [4.844, 5.82, 5.873], [6.62, 7.539, 1.793], [5.404, 4.088, 0.68], [4.833, 8.76, 11.432], [9.097, 3.789, 3.643], [5.527, 7.799, 8.781], [5.657, 10.117, 2.155], [7.359, 4.378, 5.802], [7.357, 6.901, 6.732], [4.876, 10.454, 9.197], [2.96, 9.094, 2.024], [9.118, 5.545, 8.513], [6.238, 6.269, 10.914]], "Si": [[2.213, 7.983, 9.673], [3.031, 10.983, 6.543], [0.758, 7.468, 0.024], [11.314, 5.316, 11.193], [10.9, 6.771, 4.868], [6.497, 1.11, 11.143], [11.534, 1.253, 8.558], [0.614, 5.485, 2.331], [9.27, 10.3, 6.395], [3.141, 10.275, 8.836], [4.276, 9.825, 1.165], [5.934, 0.306, 8.966], [4.466, 4.98, 1.85], [9.293, 4.095, 1.906], [1.943, 4.353, 11.044], [6.879, 11.194, 1.461], [6.123, 9.296, 5.514], [8.072, 11.426, 8.076], [3.014, 2.598, 9.925], [5.454, 6.154, 9.359], [10.814, 5.237, 8.836], [5.584, 1.538, 7.0], [7.599, 2.745, 6.409], [0.359, 0.924, 3.419], [1.838, 0.54, 9.9], [2.082, 0.29, 0.715], [3.467, 4.671, 5.868], [2.337, 4.078, 1.8], [4.265, 1.189, 1.702], [10.053, 1.006, 1.645], [11.189, 2.013, 5.427], [8.466, 2.379, 11.046], [4.826, 6.58, 4.296], [5.472, 1.368, 3.723], [9.457, 8.175, 1.253], [8.603, 5.037, 4.761], [6.367, 5.5, 6.642], [5.453, 7.295, 0.53], [0.959, 7.925, 6.077], [1.975, 6.192, 4.866], [6.418, 8.806, 2.953], [3.626, 2.679, 4.537], [2.638, 3.866, 7.908], [3.253, 1.803, 6.644], [10.016, 8.536, 7.803], [4.792, 2.625, 11.534], [3.112, 5.763, 9.496], [11.301, 9.421, 0.819], [8.256, 9.834, 0.183], [2.87, 7.373, 2.156], [8.205, 9.343, 8.898], [5.628, 9.101, 9.962], [1.492, 10.083, 2.173], [9.03, 2.24, 4.566], [10.187, 11.152, 11.245], [7.063, 6.037, 2.556], [8.251, 9.77, 4.271], [9.264, 7.724, 3.518], [6.662, 8.274, 7.521], [1.175, 10.228, 5.39], [7.89, 4.369, 8.832], [8.297, 0.396, 3.193], [9.226, 1.681, 8.942], [2.227, 1.985, 2.628], [0.428, 7.399, 8.294], [6.865, 4.807, 0.075], [0.347, 3.395, 7.545], [9.018, 6.591, 7.129], [5.09, 11.359, 5.449], [11.197, 11.535, 6.578]]}}, "structure_relaxed_by_dft": {"cubic_cell_side_angstrom": 11.536, "positions_angstrom": {"N": [[5.405, 8.171, 4.37], [4.074, 6.606, 1.221], [5.543, 5.438, 3.162], [0.5, 5.635, 4.035], [10.751, 4.995, 1.4], [1.266, 6.972, 1.673], [9.376, 2.589, 1.001], [9.756, 5.728, 5.817], [7.879, 5.041, 1.469], [3.859, 11.397, 0.728], [6.291, 5.042, 8.364], [3.143, 6.72, 3.749], [8.331, 2.955, 7.972], [7.304, 9.338, 10.367], [7.806, 3.955, 10.502], [0.996, 10.81, 3.688], [8.117, 6.387, 3.852], [4.805, 5.756, 5.861], [6.619, 7.591, 1.913], [5.419, 4.121, 0.655], [4.873, 8.808, 11.502], [9.073, 3.77, 3.644], [5.532, 7.814, 8.844], [5.69, 10.15, 2.246], [7.326, 4.39, 5.824], [7.281, 6.949, 6.728], [4.858, 10.453, 9.219], [2.962, 9.116, 2.048], [9.086, 5.564, 8.516], [6.272, 6.322, 10.975]], "Si": [[2.149, 8.009, 9.708], [3.209, 10.355, 6.435], [0.731, 7.496, 0.058], [11.324, 5.325, 11.192], [10.909, 6.654, 4.895], [6.528, 1.119, 11.173], [11.532, 1.211, 8.591], [0.629, 5.464, 2.331], [9.22, 10.291, 6.352], [3.118, 10.23, 8.869], [4.317, 9.854, 1.238], [5.931, 0.293, 9.005], [4.463, 4.998, 1.831], [9.297, 4.094, 1.905], [1.969, 4.346, 11.015], [6.906, 11.23, 1.537], [5.229, 9.26, 5.754], [8.053, 11.473, 8.036], [3.084, 2.642, 9.814], [5.455, 6.183, 9.423], [10.784, 5.241, 8.819], [5.568, 1.549, 7.065], [7.556, 2.751, 6.402], [0.348, 0.973, 3.374], [1.901, 0.596, 9.879], [2.147, 0.31, 0.722], [3.46, 4.546, 5.846], [2.347, 4.073, 1.763], [4.369, 1.258, 1.645], [10.13, 1.006, 1.54], [11.157, 2.004, 5.434], [8.484, 2.401, 11.025], [4.781, 6.548, 4.299], [5.692, 1.608, 3.575], [9.455, 8.336, 1.393], [8.573, 5.007, 4.776], [6.323, 5.512, 6.66], [5.491, 7.35, 0.609], [0.943, 7.859, 6.046], [1.98, 6.102, 4.876], [6.413, 8.851, 3.13], [3.637, 2.521, 4.504], [2.654, 4.075, 7.967], [3.331, 1.22, 6.395], [9.953, 8.539, 7.8], [4.821, 2.68, 11.45], [3.104, 5.831, 9.537], [11.296, 9.481, 0.773], [8.295, 9.901, 0.159], [2.857, 7.386, 2.171], [8.144, 9.394, 8.846], [5.626, 9.118, 10.008], [1.489, 10.103, 2.147], [8.978, 2.199, 4.542], [10.23, 11.183, 11.073], [7.062, 6.053, 2.596], [8.453, 9.738, 4.126], [9.331, 7.639, 3.553], [6.537, 8.325, 7.482], [1.166, 10.171, 5.346], [7.866, 4.386, 8.835], [8.512, 0.335, 3.096], [9.237, 1.715, 8.906], [2.242, 1.992, 2.612], [0.386, 7.435, 8.28], [6.895, 4.843, 0.089], [0.402, 3.361, 7.572], [8.954, 6.601, 7.121], [5.353, 0.021, 5.282], [11.224, 11.506, 6.575]]}}, "run_times": ["melt and quenches on learned NEPs in LAMMPS, and an anneal on PET-MAD-S 1.6, 6 runs (100 atoms): 3,439 to 4,794 s each on 4 vCPUs (AMD EPYC).", "r²SCAN+rVV10 relaxation in VASP, 6 runs (100 atoms): 400 to 942 s each on 16 vCPUs (AMD EPYC, Intel Xeon).", "r²SCAN response to a field in VASP, with no result, 2 runs: 98 to 5,047 s each on 16 vCPUs (AMD EPYC).", "r²SCAN+rVV10 elastic constants in VASP, 6 runs (100 atoms): 523 to 1,063 s each on 16 vCPUs (AMD EPYC, Intel Xeon).", "HSE06 levels in VASP, 4 runs (100 atoms): 92 to 180 s each on 16 vCPUs (AMD EPYC, Intel Xeon).", "r²SCAN optical spectrum in VASP, 4 runs (100 atoms): 434 to 617 s each on 16 vCPUs (AMD EPYC, Intel Xeon).", "r²SCAN response to a field in VASP, 2 runs (100 atoms): 1,940 to 2,856 s each on 16 vCPUs (AMD EPYC).", "r²SCAN+rVV10 force constants in VASP, 2 runs (100 atoms): 520 to 660 s each on 16 vCPUs (AMD EPYC).", "a step, with no result: 9,514 s on 16 vCPUs (AMD EPYC)."]}